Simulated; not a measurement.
{"formula": "Mg7Au2In", "space_group": "I4/mmm", "property": "optical response and colour of a metal", "method": {"name": "r²SCAN", "program": "dft", "known_error": "In our tests on 21 metals, its reflectance near 633 nm missed the measured one by 4 percentage points in the median, but by 19 to 28 in copper, TiN and AuAl₂, and in an earlier test by 38 in VN."}, "notes": ["The spectrum is that of independent particles, without local fields or spin–orbit coupling. The free electrons' damping isn't calculated, but taken as 0.1 eV. The transitions between bands are smeared by 0.1 eV, and their lifetimes, which would smooth peaks and dips, are left out.", "A reflectance is a flat surface's at normal incidence, and the colour is that of its mirror reflection in daylight. They and ε are means over polarisations. The film is free-standing and has that mean ε, and the sunlight is AM1.5G. The sphere is far smaller than the wavelength, and a value for a range is a mean over photon energy. The dip is the lowest clear local minimum from 390 to 750 nm, and its place is only rough.", "r²SCAN puts the filled d bands of Au too high, so any transitions from them begin too low, in a true metal by some tenths of an eV.", "The lowest plasmon is taken as the first energy at which ε₁ rises through zero with an ε₂ under 2, or under 5 if that zero is sharp. The strongest peak of energy loss can lie far higher. Over 8 eV ε₁ often grazes zero, so the plasmon can be many eV wide, and another zero could have counted. Its energy hasn't been tested against measurement."], "values": {"unscreened_plasma_energy_of_free_electrons_eV": 6.2, "least_unscreened_plasma_energy_over_polarisations_eV": 5.46, "polarisation_of_plasmon_and_onset": "across c", "lowest_plasmon_eV": 10.01, "interband_onset_eV": null, "reflectance_percent": {"450 nm": 75, "550 nm": 69, "633 nm": 70, "650 nm": 68}, "permittivity_at_633_nm": {"ε1": -15, "ε2": 26}, "dip_in_reflectance": {"wavelength_nm": 720, "reflectance_percent": 61}, "interband_ε2": {"0.5 eV": 68, "0.75 eV": 45, "1 eV": 29, "1.25 eV": 20, "1.5 eV": 17, "2 eV": 24, "3 eV": 7.9, "5 eV": 1.8}, "plasmonic_quality_−ε1/ε2_at_633_nm": 0.57, "colour_CIELAB": {"L*": 87, "a*": 2, "b*": -4, "C*": 4}, "sunlight_absorbed_by_an_opaque_piece_percent": 25, "daylight_through_a_10_nm_film_percent": 19, "width_of_hyperbolic_range_eV": 0.0, "absorption_of_a_small_sphere_in_water_um2_per_um3": {"400 to 700 nm": 12, "700 to 1350 nm": 4.5}, "mean_interband_ε2_from_800_to_2500_nm": 33}, "structure": {"cell": {"a": 4.554, "c": 20.948}, "sites": [["Mg", "2a", 0, 0, 0], ["Mg", "4d", 0, 0.5, 0.25], ["Mg", "8g", 0, 0.5, 0.1012], ["Au", "4e", 0, 0, 0.1717], ["In", "2b", 0, 0, 0.5]], "relaxed_in": "r²SCAN", "starting_structure": "a calculated one from the Alexandria database"}, "ground_state": {"method": "r²SCAN", "program": "dft", "energy_above_hull_meV_per_atom": 26, "magnetic_order": "none"}, "notes_on_the_results": {"notes": ["The free electrons' plasma energy is 6.20 eV (6.5 across c and 5.5 along c). The plasmon is given for light polarised across c, where the crystal conducts best. With the transitions between bands, the lowest plasmon lies at 10.01 eV, where that polarisation's ε₁ rises through zero and ε₂, with the free electrons' part, is 0.62.", "Up to 8 eV, the mean ε₂ of the transitions between bands has a local peak of 28 at 1.9 eV. For light polarised across c, the ε₂ of the transitions between bands is already over 1 at 0.3 eV, the lowest energy that is looked at, so no onset is given. A clear window, in which it stays under 1 just above the plasmon, is looked for only where the plasmon lies under 5 eV.", "Between 0.5 and 5 eV, a small sphere of it in water absorbs with its most prominent peak at 4.97 eV, where its cross-section for each volume is 286 μm² per μm³ and ε is −3.7 + 1.7i for the polarisation that absorbs most. The sphere's plasmon needs ε₁ near −3.5 and a small ε₂."]}, "run_times": {"this_property": ["r²SCAN single point with independent-particle optics (10 atoms, 392 k-points, 196-point k-mesh for the optics, 125 bands, k·p interpolation between the k-points): 66 s on 4 vCPUs (AMD EPYC)."]}}